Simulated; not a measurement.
{"series": "cyclo[C(CHC)CHCHCHCH]* → cyclo[C(CC)CHCHCHCH]* + H*, on the clean faces of conductors", "what_changes": "the face", "about": "These values are gathered from the members' own records, and the series may have further members that aren't given here. A pair of members is compared in the methods that have both. The methods disagree on it if two put it in opposite orders, each by more than any stated margin, and it's otherwise too close to tell if one is within that margin. Signs are counted likewise. A percentage is null where the mean size is within the margin. Agreement between methods doesn't show that they're right.", "quantities": [{"quantity": "the reaction's energy, in eV", "methods_and_checks": ["Plane-wave PAW DFT. rev-vdW-DF2 made the structures and vibrations, from starts that learned potentials proposed, and r²SCAN+rVV10, optB88-vdW and RPBE are single points on those structures. optB88-vdW is close kin to rev-vdW-DF2, so their agreement shows little, and RPBE has no dispersion, so it binds large fragments too weakly. A star marks what is adsorbed. Each fragment is alone in its cell on a clean face, where a film that grows is crowded and rough. Energies are electronic, with no zero-point energy unless they say so. Against 9 binding energies of H, O and small molecules on Ru, Rh and Ir, derived from measurements, the mean absolute error was 0.33 eV (29% of the mean size) in rev-vdW-DF2, 0.49 (43%) in r²SCAN+rVV10, 0.33 (29%) in optB88-vdW and 0.29 (25%) in RPBE. In rev-vdW-DF2, all of them were too strong. RPBE's error is mostly that of NH₃ and two alkanes, which it binds too weakly or not at all. In rev-vdW-DF2, 7 differences between them of over 0.2 eV (0.61 on average) were 25% off, and 100% had the right sign. So rev-vdW-DF2 missed our pass mark (0.2 eV and 25%, with differences under 50% off and 85% right in sign). Trends between faces are barely tested. No measured case had a halogen, a precursor or a large ligand, or was on Mo or a compound."], "members": [{"member": "Mo(110)", "rev-vdW-DF2": -0.19, "r²SCAN+rVV10": -0.27, "optB88-vdW": -0.15, "RPBE": -0.15}, {"member": "RuAl(110)", "rev-vdW-DF2": 0.04, "r²SCAN+rVV10": -0.11, "optB88-vdW": 0.11, "RPBE": 0.13}], "agreement": {"margin": 0.05, "all methods but RPBE": {"on_each_member's_sign": {"agree": 1, "disagree": 1}, "on_each_pair's_order": {"agree": 1, "disagree": 0}}, "all methods": {"on_each_member's_sign": {"agree": 1, "disagree": 1}, "on_each_pair's_order": {"agree": 1, "disagree": 0}}, "r²SCAN+rVV10 against rev-vdW-DF2": {"on_each_member's_sign": {"agree": 1, "disagree": 0, "too_close_to_tell": 1}, "on_each_pair's_order": {"agree": 1, "disagree": 0}, "mean_difference": -0.115, "mean_absolute_difference_as_percent_of_the_mean_size": 100.0, "mean_absolute_difference_in_changes_between_members_as_percent_of_their_mean_size": 30.4}, "optB88-vdW against rev-vdW-DF2": {"on_each_member's_sign": {"agree": 1, "disagree": 0, "too_close_to_tell": 1}, "on_each_pair's_order": {"agree": 1, "disagree": 0}, "mean_difference": 0.055, "mean_absolute_difference_as_percent_of_the_mean_size": 47.8, "mean_absolute_difference_in_changes_between_members_as_percent_of_their_mean_size": 13.0}, "RPBE against rev-vdW-DF2": {"on_each_member's_sign": {"agree": 1, "disagree": 0, "too_close_to_tell": 1}, "on_each_pair's_order": {"agree": 1, "disagree": 0}, "mean_difference": 0.065, "mean_absolute_difference_as_percent_of_the_mean_size": 56.5, "mean_absolute_difference_in_changes_between_members_as_percent_of_their_mean_size": 21.7}}}, {"quantity": "the barrier, as the rise from the reactants to the highest of them, the top and the products, in eV", "methods_and_checks": ["Plane-wave PAW DFT. rev-vdW-DF2 made the structures and vibrations, from starts that learned potentials proposed, and r²SCAN+rVV10, optB88-vdW and RPBE are single points on those structures. optB88-vdW is close kin to rev-vdW-DF2, so their agreement shows little, and RPBE has no dispersion, so it binds large fragments too weakly. A star marks what is adsorbed. Each fragment is alone in its cell on a clean face, where a film that grows is crowded and rough. Energies are electronic, with no zero-point energy unless they say so. Against 15 barriers of small molecules on Ru, Rh, Ir and NiAl, derived from measurements (three are those of functionals that match molecular beams, one of them RPBE), the mean absolute error was 0.41 eV (46% of the mean size) in rev-vdW-DF2, 0.50 (55%) in r²SCAN+rVV10, 0.35 (39%) in optB88-vdW and 0.16 (18%) in RPBE. On average rev-vdW-DF2 put the 7 from the gas 0.56 eV (77%) too low, the 5 splittings on the surface 0.29 eV (31%) too low and the 3 recombinations 0.28 eV (22%) too high. In rev-vdW-DF2, 29 differences between them of over 0.2 eV (0.87 on average) were 58% off, and 86% had the right sign. So rev-vdW-DF2 missed our pass mark (0.2 eV and 25%, with differences under 50% off and 85% right in sign). RPBE met it. Trends between faces are barely tested. No measured case had a halogen, a precursor or a large ligand, or was on Mo or a silicide."], "members": [{"member": "Mo(110)", "rev-vdW-DF2": 0.79, "r²SCAN+rVV10": 0.79, "optB88-vdW": 0.85, "RPBE": 0.84}, {"member": "RuAl(110)", "rev-vdW-DF2": 0.75, "r²SCAN+rVV10": 0.71, "optB88-vdW": 0.8, "RPBE": 0.82}], "agreement": {"margin": 0.05, "all methods but RPBE": {"on_each_member's_sign": {"agree": 2, "disagree": 0}, "on_each_pair's_order": {"agree": 0, "disagree": 0, "too_close_to_tell": 1}}, "all methods": {"on_each_member's_sign": {"agree": 2, "disagree": 0}, "on_each_pair's_order": {"agree": 0, "disagree": 0, "too_close_to_tell": 1}}, "r²SCAN+rVV10 against rev-vdW-DF2": {"on_each_member's_sign": {"agree": 2, "disagree": 0}, "on_each_pair's_order": {"agree": 0, "disagree": 0, "too_close_to_tell": 1}, "mean_difference": -0.02, "mean_absolute_difference_as_percent_of_the_mean_size": 2.6, "mean_absolute_difference_in_changes_between_members_as_percent_of_their_mean_size": null}, "optB88-vdW against rev-vdW-DF2": {"on_each_member's_sign": {"agree": 2, "disagree": 0}, "on_each_pair's_order": {"agree": 0, "disagree": 0, "too_close_to_tell": 1}, "mean_difference": 0.055, "mean_absolute_difference_as_percent_of_the_mean_size": 7.1, "mean_absolute_difference_in_changes_between_members_as_percent_of_their_mean_size": null}, "RPBE against rev-vdW-DF2": {"on_each_member's_sign": {"agree": 2, "disagree": 0}, "on_each_pair's_order": {"agree": 0, "disagree": 0, "too_close_to_tell": 1}, "mean_difference": 0.06, "mean_absolute_difference_as_percent_of_the_mean_size": 7.8, "mean_absolute_difference_in_changes_between_members_as_percent_of_their_mean_size": null}}}]}